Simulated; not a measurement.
{"formula": "Ba2Zn3Si", "space_group": "Fmmm", "property": "plasma frequency and Fermi velocity", "method": {"name": "r²SCAN", "program": "The DFT code and BoltzTraP2 26.3.1", "known_error": "In our tests on 28 metals, its plasma frequencies missed the measured ones by 13% in the median and were mostly too high, most of all in the magnets Fe and FeSn, at 1.7 and 2.6 times the measured."}, "notes": ["BoltzTraP2 interpolated the bands from 724 irreducible k-points. The sums over the Fermi surface are at 300 K, without spin–orbit coupling. The plasma frequency is Drude's, unscreened. All electrons are taken to have one mean free path λ, which isn't calculated. Correlations that make electrons heavier are left out."], "structure": {"cell": {"a": 9.037, "b": 9.532, "c": 15.432}, "sites": [["Ba", "8f", 0.25, 0.25, 0.25], ["Ba", "8h", 0, 0.229, 0], ["Zn", "8i", 0, 0, 0.1742], ["Zn", "16n", 0.2364, 0, 0.4154], ["Si", "8i", 0, 0, 0.3354]], "relaxed_in": "r²SCAN", "starting_structure": "a calculated one from the Alexandria database"}, "values": {"plasma_frequency_eV": 2.37, "rms_fermi_velocity_1e5_m_per_s": 3.73, "resistivity_times_mean_free_path_1e-16_ohm_m2": 40.2, "lowest_plasma_frequency_eV": 1.78, "highest_plasma_frequency_eV": 2.64, "resistivity_times_mean_free_path_along_best_axis_1e-16_ohm_m2": 34.6, "resistivity_times_mean_free_path_along_worst_axis_1e-16_ohm_m2": 56.0}, "ground_state": {"method": "r²SCAN", "program": "dft", "energy_above_hull_meV_per_atom": 43, "magnetic_order": "none"}, "notes_on_the_results": {"notes": ["The plasma frequency is 2.64 eV along a, 2.58 along c and 1.78 along b, with a root mean square of 2.37. On their own k-mesh, these sums have 0.43 states per eV and atom at the Fermi level.", "The resistivity times λ is 34.6 × 10⁻¹⁶ Ω m² along a, 35.8 along c and 56.0 along b, with a harmonic mean of 40.2."]}, "run_times": {"this_property": ["r²SCAN single point with band energies, 7 runs (12 atoms, 147 k-points): from 9 s (bands at 45 k-points) to 36 s (bands at 724 k-points) on 16 vCPUs (AMD EPYC), summing to 3.0 min.", "BoltzTraP2, band interpolation and Boltzmann transport, 4 runs (12 atoms, 6 bands): from 4 s (110 irreducible k-points) to 9 s (724 irreducible k-points) on 4 vCPUs (AMD EPYC), summing to 24 s.", "Together these used 49 vCPU-minutes."]}}